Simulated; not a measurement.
{"stack_from_the_bottom_up": "Cu(111) | Al-terminated CuAl2(110)", "subject": "The electrical resistance and the adhesion of a clean, sharp join of two conductors, as at the floor of a via in a chip's wiring.", "series": ["Sharp joins of Cu and CuAl2 (what changes is their faces or their orientation, and with those the strains of the match)", "Sharp joins with Cu(111) (what changes is the other conductor, and with it the match of the lattices)", "Sharp joins with Al-terminated CuAl2(110) (what changes is the other conductor, and with it the match of the lattices)"], "method": {"structure": "Plane-wave PAW r²SCAN in our DFT code, at 0 K, with a smooth cutoff centred on 450 eV and no spin–orbit coupling. The slab has 36 atoms and 21 Å², with vacuum beyond it and a dipole correction. Its crystals share one plane lattice, at which each bulk was relaxed along the normal. Each lead's outer planes keep that bulk's spacing, and the upper ones move as one block. The rest was relaxed with 36 k-points in the plane and 0.2 eV of Gaussian smearing, without spin.", "search": "The learned potentials PET-MAD-XS and PET-MAD proposed forms, in 360 relaxations and short anneals. Those varied each crystal's translation and twin, and the number of each lead's atoms at its face (by whole formula units), which come from or go to its bulk. 2 of 2 independent searches ended within 0.01 J/m² of PET-MAD's lowest. r²SCAN relaxed 5 forms, and the lowest that kept both leads' crystals whole is given. The faces, their terminations and orientation, and the repeat were chosen, and not searched. The interfaces were kept sharp, so mixing and reaction weren't tried.", "resistance": "Landauer transmission at zero bias between two semi-infinite perfect crystals, from plane-wave PAW DFT in our DFT code, in r²SCAN, PBEsol and LAK (the meta-GGA of Lebeda, Aschebrock and Kümmel), all on one structure. The junction's potential comes from a slab of 71 atoms, with about 15 Å or more of each crystal, k-points that span 38 Å or more, a Gaussian smearing of 0.1 eV and no search for lower electronic states. Each crystal's potential comes from a bulk run of its own. The plane waves fade out smoothly around 450 eV in r²SCAN, 360 eV in PBEsol and 570 eV in LAK. The conductance per area, G, is averaged over the electrons' energies at 300 K, with the atoms at rest, and is summed over 1,960 inequivalent k-points in r²SCAN, which the program refined. With G₁ and G₂ the perfect crystals' ballistic conductances, the specific resistance is 1/G − (1/G₁ + 1/G₂)/2, a formula that takes the arriving electrons' directions to be randomised. 1 fΩ m² is 10⁻¹⁵ Ω m².", "adhesion": "The work of adhesion parts two materials. A bare lead is left with a perfect, pure face, for which any atoms come from or go to its bulk. Each half keeps the stack's plane lattice, and was shaken and relaxed by r²SCAN, with no search for reconstructions. The energies are single points with 80 k-points and 0.15 eV of smearing, extrapolated to none, each with a search for lower electronic states, which tries other magnetic orders in r²SCAN only. PBEsol and RPBE use r²SCAN's structures, scaled evenly to their own mean volume of the two leads."}, "checks_and_errors": {"resistance": "This method missed its lab check. On sharp joins of 27 pairs of elemental metals, the main method differed from the resistances measured in cold, mostly sputtered multilayers by a factor of 1.8 on average, with 16 too high, and several off by over threefold. A magnet counted by a quarter of the sum of its two spins' resistances. Without the 4 pairs that mix most in those samples the mean factor was 1.6. Where two pairs' measurements differ by over 75%, it ordered them rightly 83% of the time. Through a layer of h-BN it was many orders of magnitude under the one measurement, whose transferred sheet may not have been in clean contact. We found no usable measurement for a conducting liner, a residue or a compound's join. As a second code, SIESTA with TBtrans repeated 88 of our smaller junctions in PBEsol, on the same structures and by the same formula. Of those, 53 had a liner or residue, and 81 were drawn at random. It gave no result on 2 more. It hadn't finished 2 more. Our DFT code's whole resistance differed from SIESTA's by a median 1.9%, and by at most 17%.", "adhesion": "Works of adhesion missed our lab check, on 12 similar pairs, nearly all with Cu. Clean cells at 0 K differed from the measurements, most of which were made hot, by 99% of their size on average (10 too high).", "our_tests_of_these_stacks": "In 12 stacks, longer leads with refined k-points moved the resistance by under 4%, but by 9% through graphene. In eight, denser k-points moved the work by under 1%. Relaxing 4 Å more of each lead moved the work by up to 3%, and the resistance by up to 4% in six joins and by 5, 9 and 21% through three crystalline films. In 12 joins drawn at random, a search of twice the effort from another seed found a form over 0.01 J/m² lower once, by 0.02 J/m². Another orientation can change both values far more. ", "limits": "A real join is often rough, mixed or contaminated. A small repeat has no widely spaced misfit dislocations, and fixes the crystals' orientation and strain."}, "layers_in_r²SCAN": {"lower Cu": {"crystal": "fcc", "surface_cells": 4, "principal_strains_in_the_plane_percent": [-1.5, -2.5], "strain_along_the_normal_percent": 1.4}, "upper CuAl2": {"crystal": "θ phase", "surface_cells": 1, "principal_strains_in_the_plane_percent": [2.7, 1.6], "strain_along_the_normal_percent": -1.8, "least_angle_between_its_closest_rows_and_those_of_the_crystal_below_deg": 28}, "atoms_added_to_the_lower_and_the_upper_lead's_perfect_face": [0, 0]}, "resistance": {"by_method": {"r²SCAN": {"specific_resistance_fOhm_m2": 0.706, "conductance_per_fOhm_m2": 0.5858, "perfect_crystal's_ballistic_conductance_per_fOhm_m2": {"lower Cu": 1.12, "upper CuAl2": 0.899}, "percent_of_channels_reflected": {"lower Cu": 47.8, "upper CuAl2": 34.9}, "percent_that_must_reflect_for_want_of_a_channel_at_the_same_wavevector_of_this_cell": {"lower Cu": 27.0, "upper CuAl2": 8.0}, "program's_estimate_of_the_k_sum's_error_in_the_conductance_percent": 0.6}, "PBEsol": {"specific_resistance_fOhm_m2": 0.688, "conductance_per_fOhm_m2": 0.5997, "perfect_crystal's_ballistic_conductance_per_fOhm_m2": {"lower Cu": 1.12, "upper CuAl2": 0.937}, "percent_of_channels_reflected": {"lower Cu": 46.5, "upper CuAl2": 36.0}, "percent_that_must_reflect_for_want_of_a_channel_at_the_same_wavevector_of_this_cell": {"lower Cu": 24.0, "upper CuAl2": 9.0}, "program's_estimate_of_the_k_sum's_error_in_the_conductance_percent": 0.6}, "LAK": {"specific_resistance_fOhm_m2": 0.726, "conductance_per_fOhm_m2": 0.575, "perfect_crystal's_ballistic_conductance_per_fOhm_m2": {"lower Cu": 1.12, "upper CuAl2": 0.881}, "percent_of_channels_reflected": {"lower Cu": 48.8, "upper CuAl2": 34.7}, "percent_that_must_reflect_for_want_of_a_channel_at_the_same_wavevector_of_this_cell": {"lower Cu": 28.0, "upper CuAl2": 8.0}, "program's_estimate_of_the_k_sum's_error_in_the_conductance_percent": 0.6}}, "range_across_methods_as_percent_of_their_mean": 5.3, "what_it_adds_to_a_via_of_10_by_10_nm_in_r²SCAN_ohm": 7.06, "specific_resistance_if_the_join_scattered_every_electron_at_random_from_r²SCAN's_leads_fOhm_m2": 1.0}, "adhesion": {"lower Cu | upper CuAl2": {"work_of_adhesion_J_m2": {"r²SCAN": 2.43, "PBEsol": 2.59, "RPBE": 1.79}, "work_functions_of_the_parted_faces_in_r²SCAN_eV": {"lower half": 4.95, "upper half": 4.38}}}, "other_low_forms": [{"r²SCAN_energy_over_the_given_form_J_m2": 0.014, "r²SCAN_specific_resistance_fOhm_m2": 0.695, "doubts": ["Some of these results are doubtful; see the notes after them."], "notes_on_the_results": {"doubts": ["In r²SCAN: a crystal's potential in the slab strays from its bulk's by over 0.15 eV somewhere, so the slab may be too short."]}}], "bonds_and_charges_in_r²SCAN": {"lower Cu | upper CuAl2": {"spacing_of_the_two_first_layers_A": 1.95, "their_ranges_of_heights_A": [0.14, 0.0], "pairs_of_the_two_materials": {"Cu-Al": {"shortest_A": 2.43, "within_3.04_A": {"per_nm2": 14.1, "mean_A": 2.46}}, "Cu-Cu": {"shortest_A": 2.57, "within_3.17_A": {"per_nm2": 28.2, "mean_A": 2.61}}}, "atoms_at_the_interface": {"lower Cu": {"Cu": {"atoms": 4}}, "upper CuAl2": {"Al": {"atoms": 1}}}}, "the leads' deeper relaxed planes": {"lower Cu": {"Cu": {"atoms": 8}}, "upper CuAl2": {"Al": {"atoms": 4}, "Cu": {"atoms": 2}}}}, "notes": ["In r²SCAN, PBEsol and LAK: a crystal's potential in the slab strays from its bulk's by over 0.15 eV somewhere, so the slab may be too short."], "structure": {"about": "The relaxed slab. Its first 8 atoms and its next 7 are perfect crystal, which the lower and the upper lead continue.", "cell_A": [[4.966, 0.0, 0.0], [-2.5205, 4.2786, 0.0], [0.0, 0.0, 33.0]], "atoms_A": [["Cu", 0.017, 2.828, 8.594], ["Cu", 1.278, 0.689, 8.594], ["Cu", 2.5, 2.828, 8.594], ["Cu", 3.761, 0.689, 8.594], ["Cu", -1.22, 3.535, 6.5], ["Cu", 0.041, 1.396, 6.5], ["Cu", 1.263, 3.535, 6.5], ["Cu", 2.524, 1.396, 6.5], ["Al", 1.307, 3.512, 21.936], ["Al", -1.103, 2.051, 23.293], ["Al", 1.272, 0.694, 23.293], ["Al", 1.307, 3.512, 24.651], ["Cu", -1.176, 3.512, 25.377], ["Cu", 2.567, 1.372, 25.377], ["Al", 0.084, 1.372, 26.103], ["Cu", 3.722, 0.716, 14.853], ["Cu", 2.495, 2.832, 14.821], ["Cu", 1.231, 0.716, 14.965], ["Cu", -0.024, 2.849, 14.853], ["Cu", 2.48, 1.413, 12.767], ["Cu", 1.227, 3.556, 12.762], ["Cu", 0.007, 1.416, 12.797], ["Cu", -1.256, 3.565, 12.767], ["Cu", 1.255, 2.119, 10.679], ["Cu", -0.003, 4.259, 10.678], ["Cu", -1.224, 2.119, 10.685], ["Cu", -2.487, 4.261, 10.679], ["Al", 1.308, 3.51, 16.827], ["Cu", -1.175, 3.502, 17.058], ["Cu", 2.575, 1.376, 17.058], ["Al", 0.091, 1.368, 17.85], ["Al", 0.085, 4.21, 19.18], ["Al", 2.525, 2.816, 19.182], ["Al", 0.085, 1.372, 20.539], ["Cu", 2.568, 1.372, 21.233], ["Cu", -1.175, 3.511, 21.233]]}, "run_times": ["r²SCAN relaxation of a bulk crystal, in our DFT code (1 atoms): 5 s on 8 vCPUs (AMD EPYC).", "r²SCAN relaxation of a bulk crystal, in our DFT code (6 atoms): 8 s on 16 vCPUs (AMD EPYC).", "r²SCAN relaxation of the bulk crystals on their common plane lattice, in our DFT code (1 atoms): 44 s on 16 vCPUs (AMD EPYC).", "search for the stack's forms with the learned potentials PET-MAD-XS and PET-MAD, 2 runs (36 atoms): 179 to 193 s each on 16 vCPUs (AMD EPYC, Intel Xeon).", "r²SCAN relaxation of the stack, in our DFT code, 5 runs (35 to 36 atoms): 43 to 70 s each on 16 vCPUs (AMD EPYC).", "r²SCAN single point of a strained bulk crystal, in our DFT code (1 atoms): 43 s on 16 vCPUs (AMD EPYC).", "r²SCAN single point, in our DFT code, 4 runs (16 to 36 atoms): 64 to 234 s each on 16 vCPUs (AMD EPYC).", "r²SCAN relaxation of one of the parted halves, in our DFT code, 2 runs (16 to 20 atoms): 17 s each on 16 vCPUs (AMD EPYC).", "PBEsol relaxation of a bulk crystal, in our DFT code (1 atoms): 5 s on 8 vCPUs (AMD EPYC).", "PBEsol relaxation of a bulk crystal, in our DFT code (6 atoms): 15 s on 16 vCPUs (AMD EPYC).", "PBEsol single point, in our DFT code, 3 runs (16 to 36 atoms): 27 to 93 s each on 16 vCPUs (AMD EPYC).", "RPBE relaxation of a bulk crystal, in our DFT code (1 atoms): 5 s on 8 vCPUs (AMD EPYC).", "RPBE relaxation of a bulk crystal, in our DFT code (6 atoms): 14 s on 16 vCPUs (AMD EPYC).", "RPBE single point, in our DFT code, 3 runs (16 to 36 atoms): 36 to 95 s each on 16 vCPUs (AMD EPYC).", "r²SCAN transmission in our DFT code, 4 runs (71 atoms): 264 to 1,213 s each on 16 vCPUs (AMD EPYC).", "PBEsol transmission in our DFT code, 2 runs (71 atoms): 239 to 1,092 s each on 16 vCPUs (AMD EPYC).", "LAK transmission in our DFT code, 2 runs (71 atoms): 345 to 1,422 s each on 16 vCPUs (AMD EPYC)."]}